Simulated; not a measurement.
{"formula": "K2PbCd2Te4", "space_group": "C2/m", "property": "refractive index and optical absorption", "method": {"name": "r²SCAN with spin–orbit coupling, by independent particles, with the shift that would give HSE06's gap without the coupling, and without excitons, local fields or phonons", "program": "dft", "known_error": "In our tests it missed 15 measured gaps of compounds of Tl, Pb or Bi by 0.4 eV on average, mostly too low, and eight refractive indices were 4% too high."}, "notes": ["Each transition is smeared by 0.1 eV, which limits how well an onset is placed.", "The remaining notes are on the crystal's structure and ground state.", "With spin–orbit coupling a gap in r²SCAN+rVV10 is usually too narrow, so it needn't be nearer the real one than the gap without."], "caution": "Some of these results are doubtful; see the notes after them.", "structure": {"cell": {"a": 17.053, "b": 4.585, "c": 8.538, "beta": 110.17}, "sites": [["K", "4i", 0.1241, 0, 0.5519], ["Pb", "2a", 0, 0, 0], ["Cd", "4i", 0.3285, 0, 0.0171], ["Te", "4i", 0.2081, 0, 0.2008], ["Te", "4i", 0.4854, 0, 0.2584]], "relaxed_in": "r²SCAN+rVV10", "starting_structure": "a calculated one from the Alexandria database"}, "values": {"refractive_index_at_long_wavelengths": 2.78, "electronic_permittivity": 7.75, "refractive_index_at_589_nm": 3.4, "refractive_index_at_589_nm_by_polarisation": {"at 34° from a": 3.28, "at 14° from c": 3.4, "along b": 3.52}, "birefringence_at_long_wavelengths": 0.076, "birefringence_at_589_nm": 0.232, "abbe_number": null, "onset_of_direct_absorption_at_1_per_μm_eV": 1.83, "onset_above_band_gap_eV": 0.26, "onset_of_direct_absorption_at_10_per_μm_eV": 2.33, "direct_absorption_at_589_nm_per_μm": 3.4, "efficiency_of_an_ideal_solar_cell_0.5_μm_thick_by_direct_absorption_percent": 21.6}, "ground_state": {"method": "r²SCAN+rVV10", "program": "dft", "energy_above_hull_meV_per_atom": 6, "magnetic_order": "none"}, "notes_on_the_results": {"notes": ["Every transition is moved up by 0.32 eV, which without the coupling would make the least direct gap 2.04 eV, as in HSE06. The coupling narrows r²SCAN's least direct gap by 0.28 eV, to 1.44 eV, which the shift makes 1.76 eV. It narrows r²SCAN's band gap by 0.17 eV, and the same change turns the 1.74 eV in HSE06 into 1.57 eV.", "The absorption at 589 nm is rough: near that height above the edge, a sum on this k-mesh without the coupling is up to 30% off the converged absorption. The absorption that is given below without the coupling is the converged one.", "Some polarisation reaches 1 per μm at 1.77 eV, and at 2.09 eV all of them do, a spread of 0.32 eV. The first polarisation lies along b and the last at 38° from a, 90° apart.", "Up to 9 eV, the mean ε₂, smoothed by 0.1 eV, has a peak of 12 at 3.4 eV.", "Light of 589 nm lies above the direct gap, so the index there is the real part of a complex one, which we haven't tested and which can change fast with the wavelength. The mean index rises by 0.3007 from 656 to 486 nm, for an Abbe number of 8.0, which doesn't count, since the crystal absorbs at or near those wavelengths.", "Sunlight (AM1.5G) offers 26.5 mA/cm² above the band gap of 1.57 eV, of which a film 500 nm thick on a mirror, with no reflection at its front, absorbs 18.6 by direct transitions. With only the radiative loss of a perfect absorber with that gap, a film's efficiency would be 21.6%.", "Without the coupling, by the same functional and shift, absorption would reach 1 per μm at 2.35 eV, which is 0.61 eV above its band gap of 1.74 eV; the spread between polarisations would be 0.14 eV; at 589 nm the absorption would be 0.11 per μm and the index 3.11; a film's efficiency would be 11.9%.", "The remaining notes are on the crystal's structure and ground state.", "Spin–orbit coupling narrows the gap in r²SCAN+rVV10 little, if at all. In our tests on such compounds of Pb, Bi or Po, that gap was typically 20 to 30% narrower than HSE06's, which may itself be too wide."]}, "run_times": {"this_property": ["r²SCAN single point, 2 runs (9 atoms): 12 s (36 k-points) and 32 s (135 k-points) on 4 vCPUs (Intel Xeon).", "r²SCAN single point with band energies (9 atoms, 36 k-points, bands at 86 k-points): 11 s on 16 vCPUs (Intel Xeon).", "r²SCAN single point with band energies, 2 runs (9 atoms, 36 k-points): 33 s (bands at 53 k-points) and 33 s (bands at 41 k-points) on 4 vCPUs (Intel Xeon).", "HSE06 single point with band energies (9 atoms, 72 k-points, bands at 9 k-points): 76 s on 16 vCPUs (Intel Xeon).", "r²SCAN+SOC single point with band energies (9 atoms, 36 k-points, with a search for the band edges over many further k-points): 11 s on 16 vCPUs (Intel Xeon).", "r²SCAN+SOC single point with independent-particle optics (9 atoms, 36 k-points, 972-point k-mesh for the optics, 244 bands): 3.8 min on 16 vCPUs (AMD EPYC).", "r²SCAN single point with independent-particle optics (9 atoms, 36 k-points, 972-point k-mesh for the optics, 122 bands): 64 s on 16 vCPUs (Intel Xeon).", "r²SCAN single point with independent-particle optics (9 atoms, 60 k-points, 30-point k-mesh for the optics, 122 bands, k·p interpolation between the k-points): 72 s on 4 vCPUs (Intel Xeon).", "Together these used 1.9 vCPU-hours."]}}